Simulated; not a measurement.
{"formula": "ZnTeO4", "space_group": "C2/c", "property": "electric field gradients and quadrupole couplings", "method": {"name": "r²SCAN", "program": "dft", "known_error": "In our tests on 74 crystals, 83 quadrupole couplings of various elements lay typically 10% from the measured ones, and within 25% four times in five, though small ones can be far off."}, "notes": ["The gradients are for atoms at rest. Vzz is the tensor's principal value of largest size. A coupling is the size of eQVzz/h, for the isotope's tabulated quadrupole moment Q (Stone, IAEA, INDC(NDS)-0833, 2021). A site's number counts its element's sites in the structure's order.", "Spin–orbit coupling is left out, which can move the gradients at and beside Te. In our tests it moved some heavy elements' by next to nothing, and Bi's in Bi₂Se₃ by over half.", "The remaining notes are on the crystal's structure and ground state.", "The gap of an oxide of Zn, Cd, In or tetravalent Sn in r²SCAN is often half the real one."], "caution": "Some of these results are doubtful; see the notes after them.", "structure": {"cell": {"a": 6.039, "b": 11.619, "c": 5.019, "beta": 115.07}, "sites": [["Zn", "4e", 0, 0.2476, 0.25], ["Te", "4e", 0, 0.9275, 0.25], ["O", "8f", 0.182, 0.1874, 0.669], ["O", "8f", 0.1953, 0.0515, 0.1674]], "relaxed_in": "r²SCAN", "starting_structure": "a calculated one from the Alexandria database"}, "values": {"sites": {"Zn": {"Vzz_1e21_V_per_m2": 6.02, "asymmetry": 0.89, "Vzz_axis": "along b", "isotope": "67Zn", "quadrupole_coupling_size_MHz": 17.8, "highest_NQR_line_MHz": 4.78}, "Te": {"Vzz_1e21_V_per_m2": -5.03, "asymmetry": 0.66}, "O1": {"Vzz_1e21_V_per_m2": 12.9, "asymmetry": 0.77, "isotope": "17O", "quadrupole_coupling_size_MHz": 7.99, "highest_NQR_line_MHz": 2.2}, "O2": {"Vzz_1e21_V_per_m2": 11.8, "asymmetry": 0.98, "isotope": "17O", "quadrupole_coupling_size_MHz": 7.29, "highest_NQR_line_MHz": 1.94}}}, "ground_state": {"method": "r²SCAN", "program": "dft", "energy_above_hull_meV_per_atom": 86, "magnetic_order": "none"}, "notes_on_the_results": {"notes": ["Where the asymmetry is near 1, Vzz's sign and axis say little.", "The remaining notes are on the crystal's structure and ground state.", "The crystal lies 86 meV per atom above another structure of this formula, one built by analogy with a form of CuTeO₄, in space group Pbcn."]}, "run_times": {"this_property": ["r²SCAN single point with electric field gradients (12 atoms, 240 k-points): 16 s on 4 vCPUs (AMD EPYC)."]}}